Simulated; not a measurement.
{"formula": "Ag3PO4", "space_group": "P-43n", "property": "relaxed structure and ground state", "method": {"name": "LDA", "program": "dft", "in_general": "The crystal is relaxed with density functional theory in a plane-wave PAW code, using LDA, the local density approximation, with spin. DFT starts from a learned potential's guess (PET-MAD or PET-OMat) where that lies near the starting structure, and from the starting structure too where the guess goes far. A few collinear magnetic orders are tried wherever a moment survives, and the relaxation keeps the starting symmetry unless such an order lowers it. All this is at 0 K, for perfectly ordered crystals, without zero-point energy, spin–orbit coupling, a Hubbard U or long-range dispersion forces.", "caveats": ["Its PAW files were made for PBE, and in tests two programs' LDA formation energies typically differed by 0.01 eV per atom, and by 0.02 in oxides."]}, "values": {"volume_Å3_per_atom": 12.73, "density_g_per_cm3": 6.83, "formation_energy_eV_per_atom": -1.218, "band_gap_eV": 0.1, "least_direct_gap_eV": 0.22, "magnetic_order": "none"}, "structure": {"cell": {"a": 5.884}, "sites": [["Ag", "6c", 0.25, 0.5, 0], ["P", "2a", 0, 0, 0], ["O", "8e", 0.152, 0.152, 0.152]], "relaxed_in": "LDA", "starting_structure": "a measured one from the Crystallography Open Database", "before_relaxation": {"space_group": "P-43n", "cell": {"a": 6.026}, "sites": [["Ag", "6c", 0.25, 0.5, 0], ["P", "2a", 0, 0, 0], ["O", "8e", 0.1486, 0.1486, 0.1486]]}}, "measured": ["Measured at an unlisted temperature: a = 6.026 Å (Masse et al., Zeitschrift für Kristallographie 144, 76, 1976; COD 1007043). The relaxed volume is 6.9% smaller. In the measured cell, the relaxed fractional coordinates put every atom within 0.04 Å of its measured place."], "notes_on_the_results": {"notes": ["Relaxed Ag₃PO₄: space group P-43n, 16 atoms in the primitive cell, 12.73 Å³ per atom, 6.83 g/cm³", "Neighbours: Ag has 4 O at 2.31 Å and 2 Ag at 2.94 Å [AgO₄, with angles of 94 and 151°]. P has 4 O at 1.55 Å. O has 1 P at 1.55 Å and 3 Ag at 2.31 Å.", "Formation energy: −1.218 eV per atom, from fcc Ag (space group Fm-3m), black P (space group Cmce; measured enthalpies usually start from red P or else from white P, which lies higher) and O₂ molecules.", "Magnetism: no moments. No lower state came from starting with parallel or opposed spins.", "Band gap (LDA): 0.10 eV, indirect, from M to Γ. The least direct gap is 0.22 eV, at Γ."]}, "run_times": {"this_calculation": ["LDA single point, 5 runs (16 atoms): from 7 s (54 k-points, light settings) to 15 s (256 k-points) on 4 vCPUs (Intel Xeon), summing to 55 s.", "LDA relaxation (16 atoms, 5×5×5 k-mesh, 5 steps): 18 s on 4 vCPUs (Intel Xeon).", "LDA single point with band energies, 4 runs (16 atoms, 108 k-points): from 9 s (bands at 12 k-points) to 23 s (bands at 51 k-points) on 4 vCPUs (Intel Xeon), summing to 68 s.", "Together these used 9.4 vCPU-minutes."]}}